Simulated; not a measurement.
{"material": "CuPd(110) on Nb₂O₅(110) (B-type pentoxide structure)", "family": "metal films on oxides and halides", "design": {"metal": "CuPd(110)", "substrate": "Nb2O5(110)"}, "interface": "CuPd(110) on Nb₂O₅(110) (B-type pentoxide structure)", "metal_structure": "caesium chloride", "model": "A clean film on a clean face, at 0 K. It is strained to a common cell with at least six of its atoms to a layer, and never to a smaller one or a multiple of that, even where the two lattices match, so it usually meets the face at many different sites. The work of adhesion is the work to part them, or twice the metal's surface energy if that is less. The contact angle follows from it by the Young–Dupré equation.", "method": "r²SCAN+rVV10 with PAW at 450 eV, in the DFT code. The learned potential PET-MAD searched for the face's reconstruction and the film's placing, and DFT relaxed the lowest that it found, with the ceramic's lower half held and the film's outer layers rigid. There is no dipole correction. Each material's crystal and surface energy, and an insulator's band edges, were calculated once beforehand, and aren't among this design's timed runs.", "check_against_measurements": {"summary": "The work of adhesion was compared with published wetting, mostly read at second hand (Harding 1970, Ogino 1973, Li 1992, Gladkikh 2015, and others). Nearly all is of liquid drops, whose works were divided by 0.78, the median ratio of the liquids' measured tensions to the calculated surface energies. On 46 pairs, changes were 0.73 J/m² off, against 0.84 for predicting none, but changes of substrate alone were no better than predicting none, and Fe, Co and Ni on silica came out about 1 J/m² too low. So the least change is supported only for a change of metal. A single contact angle, fitted to all pairs, does better, at 0.60. Pairs that reacted in the laboratory were left out, though some are allowed here, such as Ti on MgO. The angle was not scored, and the height and the barrier are unchecked. Three pairs that were found later, on Y₂O₃ and BaTiO₃, were missed by 0.4 to 0.6 J/m², and leave those figures nearly as they are. Only 16 of the listed crystals were compared, so the rest are unchecked, as are films of Sb, Bi and compounds.", "properties": {"work of adhesion": {"bar": "missed, with an error in a change of 0.73 J/m² where at most 0.45 was allowed, and 73% of signs right where 80% were needed", "least_change_taken_as_resolved": "0.8 J/m²"}}, "failed": {"a work of adhesion's change between two substrates": "an error in a change of 0.68 J/m², against a bar of 0.45 and 0.60 for predicting no change"}}, "warnings": ["There is no Hubbard U, and no spin unless the metal is a magnet, so electrons that pass to the oxide's cations are poorly described.", "The film is perfectly ordered, and none of its elements is let gather at a face. Its contact angle is only formal."], "work_of_adhesion_J_per_m2": 1.12, "work_to_part_J_per_m2": 1.12, "work_to_part_before_sides_relax_J_per_m2": 1.41, "work_to_part_by_PET_MAD_J_per_m2": 0.85, "given_back_as_sides_relax_J_per_m2": {"film": 0.04, "ceramic": 0.25}, "contact_angle_degrees": 115, "metal_surface_energy_J_per_m2": 1.95, "ceramic_surface_energy_mean_of_both_faces_J_per_m2": 1.24, "first_layer_above_highest_ceramic_atom_angstrom": 2.0, "first_layer_to_nearest_ceramic_atom": {"Cu–O": {"least_angstrom": 2.01, "mean_angstrom": 2.68, "film_atoms": 6, "film_atoms_near_the_least": 2, "near_means_within_angstrom": 0.35}, "Cu–Nb": {"least_angstrom": 2.81, "mean_angstrom": 3.34, "film_atoms": 6, "film_atoms_near_the_least": 3, "near_means_within_angstrom": 0.35}, "Pd–O": {"least_angstrom": 2.14, "mean_angstrom": 2.72, "film_atoms": 6, "film_atoms_near_the_least": 2, "near_means_within_angstrom": 0.35}, "Pd–Nb": {"least_angstrom": 2.74, "mean_angstrom": 3.3, "film_atoms": 6, "film_atoms_near_the_least": 3, "near_means_within_angstrom": 0.35}}, "in_the_top_angstrom_of_a_cell_of_the_bare_face": "2 O and 1 Nb", "area_angstrom2": 73.6, "film_principal_strains": [0.058, -0.0682], "angle_as_laid_between_film_shortest_in_plane_bond_and_face_shortest_repeat_degrees": 56.2, "k_mesh": [5, 2, 1], "electron_barrier_with_HSE06_edges_eV": 1.45, "ceramic_HSE06_gap_on_its_mesh_eV": 4.18, "barrier_range_over_the_middle_atoms_eV": 0.67, "barrier_definition": "The bulk's HSE06 conduction edge, lined up on the electrostatic potential at the slab's middle atoms, less the slab's r²SCAN+rVV10 Fermi level. The range is the span of those atoms' line-ups. That span is between single sites of a thin, relaxed slab, and isn't the mean's error. In 173 test designs the innermost atoms alone moved the mean by at most about 0.25 eV.", "bulk_HSE06_and_r2SCAN_edges_seconds_on_16_CPUs": 34, "crystals": ["Nb₂O₅ is indexed in C2/c, with a = 12.775 Å, b = 4.868 Å, c = 5.549 Å, β = 105.1°, as DFT relaxed it. It started from the Crystallography Open Database's entry 1528678, which PET-MAD relaxed first.", "CuPd is indexed in Pm-3m, with a = 2.966 Å, as DFT relaxed it. It started from the Crystallography Open Database's entry 9008813, which PET-MAD relaxed first."], "structure_relaxed_by_PET_MAD": {"cell_angstrom": [[5.549, 0.0, 0.0], [2.229, 13.261, 0.0], [0.0, 0.0, 27.826]], "elements": ["O", "O", "Nb", "Nb", "O", "O", "O", "O", "O", "O", "Nb", "Nb", "O", "O", "O", "O", "Nb", "Nb", "O", "O", "O", "O", "O", "O", "Nb", "Nb", "O", "O", "O", "O", "Nb", "Nb", "O", "O", "O", "O", "O", "O", "Nb", "Nb", "O", "O", "O", "O", "Nb", "Nb", "O", "O", "O", "O", "O", "O", "Nb", "Nb", "O", "O", "Pd", "Pd", "Pd", "Pd", "Pd", "Pd", "Cu", "Cu", "Cu", "Cu", "Cu", "Cu", "Pd", "Pd", "Pd", "Pd", "Pd", "Pd", "Cu", "Cu", "Cu", "Cu", "Cu", "Cu", "Pd", "Pd", "Pd", "Pd", "Pd", "Pd", "Cu", "Cu", "Cu", "Cu", "Cu", "Cu", "Pd", "Pd", "Pd", "Pd", "Pd", "Pd", "Cu", "Cu", "Cu", "Cu", "Cu", "Cu"], "positions_angstrom": [[5.2, 4.59, 5.5], [3.54, 11.22, 5.5], [5.746, 2.82, 6.123], [4.086, 9.451, 6.123], [0.238, 0.98, 5.635], [4.127, 7.611, 5.635], [2.701, 0.565, 6.574], [6.59, 7.196, 6.574], [1.877, 3.055, 6.653], [5.766, 9.686, 6.653], [4.892, 6.073, 6.728], [3.232, 12.704, 6.728], [4.564, 2.692, 7.504], [2.904, 9.323, 7.504], [3.436, 5.454, 7.614], [7.324, 12.084, 7.614], [2.927, 1.779, 7.975], [6.816, 8.409, 7.975], [6.145, 5.135, 8.11], [4.485, 11.765, 8.11], [1.062, 0.92, 8.455], [4.951, 7.551, 8.455], [3.86, 0.566, 9.093], [2.2, 7.197, 9.093], [2.033, 5.09, 9.238], [5.922, 11.721, 9.238], [2.501, 3.235, 9.247], [6.39, 9.866, 9.247], [5.333, 2.913, 10.298], [3.664, 9.534, 10.316], [0.138, 1.117, 10.182], [4.035, 7.744, 10.19], [3.906, 5.533, 10.296], [2.234, 12.174, 10.306], [1.162, 5.234, 10.981], [5.033, 11.883, 10.971], [1.636, 1.055, 11.266], [5.546, 7.67, 11.257], [4.819, 4.422, 11.51], [3.146, 11.061, 11.522], [4.392, 0.768, 11.75], [2.75, 7.357, 11.762], [3.278, 3.476, 12.168], [7.165, 10.121, 12.193], [2.857, 0.152, 12.513], [1.201, 6.765, 12.523], [5.985, 3.185, 12.956], [4.344, 9.813, 12.93], [5.059, 5.642, 12.89], [3.392, 12.265, 12.914], [2.027, 5.369, 13.81], [5.944, 12.028, 13.716], [2.077, 3.417, 13.582], [5.952, 10.069, 13.605], [2.54, 1.436, 13.946], [6.476, 8.113, 13.887], [8.742, 7.603, 15.941], [5.957, 7.662, 15.922], [5.826, 11.916, 15.856], [5.588, 16.506, 16.02], [8.592, 11.998, 15.814], [8.308, 16.436, 15.98], [4.694, 5.401, 15.85], [7.409, 5.405, 15.807], [7.332, 9.782, 16.06], [7.095, 14.166, 15.962], [4.444, 9.77, 16.038], [9.884, 14.233, 15.842], [3.29, 5.828, 18.036], [6.071, 5.869, 18.029], [5.879, 10.303, 18.122], [5.713, 14.695, 18.088], [8.662, 10.324, 18.138], [8.508, 14.668, 18.066], [4.592, 8.055, 18.07], [7.373, 8.071, 18.083], [7.189, 12.491, 18.007], [7.011, 16.914, 18.122], [9.975, 12.5, 17.985], [9.734, 16.912, 18.094], [8.757, 8.493, 20.229], [5.983, 8.493, 20.229], [5.801, 12.914, 20.229], [5.619, 17.334, 20.229], [8.575, 12.914, 20.229], [8.393, 17.334, 20.229], [4.687, 6.283, 20.229], [7.461, 6.283, 20.229], [7.279, 10.704, 20.229], [7.097, 15.124, 20.229], [4.505, 10.704, 20.229], [9.871, 15.124, 20.229], [3.3, 6.283, 22.326], [6.074, 6.283, 22.326], [5.892, 10.704, 22.326], [5.71, 15.124, 22.326], [8.666, 10.704, 22.326], [8.484, 15.124, 22.326], [4.596, 8.493, 22.326], [7.37, 8.493, 22.326], [7.188, 12.914, 22.326], [7.006, 17.334, 22.326], [9.962, 12.914, 22.326], [9.78, 17.334, 22.326]]}, "structure_relaxed_by_DFT": {"cell_angstrom": [[5.549, 0.0, 0.0], [2.229, 13.261, 0.0], [0.0, 0.0, 27.826]], "elements": ["O", "O", "Nb", "Nb", "O", "O", "O", "O", "O", "O", "Nb", "Nb", "O", "O", "O", "O", "Nb", "Nb", "O", "O", "O", "O", "O", "O", "Nb", "Nb", "O", "O", "O", "O", "Nb", "Nb", "O", "O", "O", "O", "O", "O", "Nb", "Nb", "O", "O", "O", "O", "Nb", "Nb", "O", "O", "O", "O", "O", "O", "Nb", "Nb", "O", "O", "Pd", "Pd", "Pd", "Pd", "Pd", "Pd", "Cu", "Cu", "Cu", "Cu", "Cu", "Cu", "Pd", "Pd", "Pd", "Pd", "Pd", "Pd", "Cu", "Cu", "Cu", "Cu", "Cu", "Cu", "Pd", "Pd", "Pd", "Pd", "Pd", "Pd", "Cu", "Cu", "Cu", "Cu", "Cu", "Cu", "Pd", "Pd", "Pd", "Pd", "Pd", "Pd", "Cu", "Cu", "Cu", "Cu", "Cu", "Cu"], "positions_angstrom": [[5.2, 4.59, 5.5], [3.54, 11.22, 5.5], [5.746, 2.82, 6.123], [4.086, 9.451, 6.123], [0.238, 0.98, 5.635], [4.127, 7.611, 5.635], [2.701, 0.565, 6.574], [6.59, 7.196, 6.574], [1.877, 3.055, 6.653], [5.766, 9.686, 6.653], [4.892, 6.073, 6.728], [3.232, 12.704, 6.728], [4.564, 2.692, 7.504], [2.904, 9.323, 7.504], [3.436, 5.454, 7.614], [7.324, 12.084, 7.614], [2.927, 1.779, 7.975], [6.816, 8.409, 7.975], [6.145, 5.135, 8.11], [4.485, 11.765, 8.11], [1.062, 0.92, 8.455], [4.951, 7.551, 8.455], [3.86, 0.566, 9.093], [2.2, 7.197, 9.093], [2.033, 5.09, 9.238], [5.922, 11.721, 9.238], [2.501, 3.235, 9.247], [6.39, 9.866, 9.247], [5.34, 2.926, 10.267], [3.682, 9.542, 10.287], [0.134, 1.121, 10.179], [4.034, 7.737, 10.186], [3.899, 5.53, 10.286], [2.232, 12.171, 10.286], [1.16, 5.228, 10.96], [5.038, 11.87, 10.947], [1.631, 1.038, 11.243], [5.538, 7.652, 11.24], [4.799, 4.402, 11.513], [3.137, 11.042, 11.501], [4.379, 0.775, 11.715], [2.741, 7.365, 11.73], [3.278, 3.473, 12.165], [7.178, 10.107, 12.162], [2.865, 0.128, 12.512], [1.216, 6.737, 12.517], [5.954, 3.178, 12.923], [4.32, 9.815, 12.931], [5.049, 5.641, 12.877], [3.392, 12.266, 12.879], [2.015, 5.357, 13.763], [5.96, 12.014, 13.656], [2.042, 3.394, 13.574], [5.94, 10.05, 13.577], [2.523, 1.438, 13.889], [6.471, 8.112, 13.828], [8.74, 7.7, 15.903], [5.955, 7.766, 15.881], [5.814, 12.009, 15.817], [5.59, 16.602, 15.975], [8.578, 12.107, 15.801], [8.317, 16.549, 15.938], [4.689, 5.516, 15.796], [7.424, 5.501, 15.76], [7.329, 9.887, 16.016], [7.086, 14.284, 15.917], [4.417, 9.885, 15.992], [9.869, 14.345, 15.82], [3.287, 5.838, 17.971], [6.068, 5.876, 17.968], [5.873, 10.314, 18.064], [5.71, 14.706, 18.026], [8.655, 10.339, 18.089], [8.504, 14.682, 18.004], [4.591, 8.065, 18.024], [7.367, 8.079, 18.036], [7.178, 12.504, 17.966], [7.011, 16.91, 18.087], [9.979, 12.507, 17.954], [9.739, 16.913, 18.054], [8.756, 8.481, 20.17], [5.982, 8.481, 20.17], [5.8, 12.902, 20.17], [5.618, 17.322, 20.17], [8.574, 12.902, 20.17], [8.392, 17.322, 20.17], [4.685, 6.271, 20.17], [7.46, 6.271, 20.17], [7.278, 10.692, 20.17], [7.096, 15.112, 20.17], [4.503, 10.692, 20.17], [9.87, 15.112, 20.17], [3.298, 6.271, 22.267], [6.073, 6.271, 22.267], [5.891, 10.692, 22.267], [5.709, 15.112, 22.267], [8.665, 10.692, 22.267], [8.483, 15.112, 22.267], [4.594, 8.481, 22.267], [7.369, 8.481, 22.267], [7.187, 12.902, 22.267], [7.005, 17.322, 22.267], [9.961, 12.902, 22.267], [9.779, 17.322, 22.267]]}, "run_times": ["search of a film's placings with PET-MAD (104 atoms): 110 s on 16 vCPUs (AMD EPYC).", "r²SCAN+rVV10 relaxation of a slab, 5 runs (48 to 104 atoms): 92 to 627 s each on 16 vCPUs (AMD EPYC, Intel Xeon).", "r²SCAN+rVV10 levels of a slab (104 atoms): 83 s on 16 vCPUs (AMD EPYC)."]}